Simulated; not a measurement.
{"formula": "KFe3(CO3)4", "space_group": "C2", "property": "relaxed structure and formation energy", "method": {"name": "r²SCAN+U (U = 2.5 eV on Fe)", "program": "dft", "known_error": "On oxides and halides with a U in our tests, it missed measured formation enthalpies by 0.03 eV per atom and volumes by 1% on average. Its competing phases and elements may have used any of our builds. Put on one zero, their energies agreed within 0.13 meV per atom in nine of ten, but about one magnetic run in fifty ended in another state."}, "notes": ["A learned potential took the relaxation's first steps, and DFT finished it. No distortion of lower symmetry was looked for, except any that an order of spins or orbitals brings, so the crystal may be unstable against one.", "The hull is built from a list of measured and predicted phases of these elements, in the same method. Most of those were relaxed by a learned potential and then loosely by DFT, which in a few left the potential's cell as it was.", "The energies of the metals with a U, and of O₂, F₂ and Cl₂, each have a shift that is fitted to measured formation enthalpies.", "A label such as Fe1 counts that element's sites, in the structure's order.", "The formation energy is relative to bcc K, Fe's fitted energy, graphite and O₂'s fitted energy.", "Our list of phases has no other structure of this formula, so none was compared.", "Its gap is called direct or indirect in the zone of the magnetic cell, which is twice as large as the crystal's primitive cell and folds its bands.", "In our tests on oxides, the gap in r²SCAN with a U missed measured ones by 0.5 eV on average, and was about as often too wide as too narrow.", "r²SCAN+U can choose the wrong magnetic order, or give one to a crystal that really has none.", "With a U, an order of the d orbitals can distort a crystal far more than it really does."], "caution": "Some of these results are doubtful; see the notes after them.", "values": {"formation_energy_eV_per_atom": -1.645, "energy_above_hull_meV_per_atom": 35, "band_gap_eV": 0.57, "gap_is_direct": false, "least_direct_gap_eV": 0.6, "density_g_per_cm3": 3.43, "volume_Å3_per_atom": 10.82, "magnetic_order": "antiferromagnetic", "kind_of_order_is_decided_in_this_method": true, "net_moment_μB_per_formula_unit": 0.0, "dimensions_of_bonding": 3, "is_polar": true, "nearest_neighbours_Å": {"C–O": 1.25, "Fe–O": 1.96, "K–O": 2.57}, "neighbours": {"K": "8 O (6 at 2.57 to 2.61 and 2 at 2.96 Å) [2 more O at 3.28 Å]", "Fe1": "6 O (2 at 1.96, 2 at 2.10 and 2 at 2.12 Å) [FeO₆ octahedron, angles 77 to 101°]", "Fe2": "6 O at 2.01 to 2.19 Å [FeO₆ octahedron, angles 74 to 102°]", "C1, C2 and C3": "3 O at 1.25 to 1.32 Å", "O1, O2 and O3": "1 C at 1.26 to 1.31 Å and 2 Fe at 2.10 to 2.19 Å", "O4, O5 and O6": "1 C at 1.25 to 1.29 Å, 1 Fe at 1.96 to 2.08 Å (C–O–Fe 135 to 145°) and 1 K at 2.57 to 2.61 Å", "O7": "1 C at 1.32 Å, 2 Fe at 2.12 and 2.19 Å and 1 K at 2.96 Å"}, "shortest_distances_of_other_pairs_Å": {"K–C": 3.05, "Fe–Fe": 3.4, "K–Fe": 3.79}, "lowest_mixture_of_other_formulas": [{"formula": "FeCO3", "space_group": "C2/c", "share_of_atoms": 0.5, "formation_energy_eV_per_atom": -1.61, "structure_is_from": "the Materials Project"}, {"formula": "KFe(CO3)2", "space_group": "R-3", "share_of_atoms": 0.5, "formation_energy_eV_per_atom": -1.751, "structure_is_from": "Alexandria"}], "energy_above_that_mixture_meV_per_atom": 35}, "structure": {"cell": {"a": 7.867, "b": 9.451, "c": 6.182, "beta": 109.65}, "sites": [["K", "2a", 0, 0, 0], ["Fe", "2a", 0, 0.4395, 0], ["Fe", "4c", 0.2272, 0.7556, 0.5428], ["C", "2b", 0, 0.0239, 0.5], ["C", "2b", 0, 0.478, 0.5], ["C", "4c", 0.2231, 0.7134, 0.0449], ["O", "2b", 0, 0.6111, 0.5], ["O", "2b", 0, 0.8851, 0.5], ["O", "4c", 0.0515, 0.407, 0.352], ["O", "4c", 0.1104, 0.0864, 0.4234], ["O", "4c", 0.1848, 0.5807, 0.0069], ["O", "4c", 0.1872, 0.7833, 0.1954], ["O", "4c", 0.1932, 0.274, 0.0824]], "relaxed_in": "r²SCAN+U (U = 2.5 eV on Fe)", "before_relaxation": {"source": "a calculated one from the Alexandria database", "space_group": "R32", "cell": {"a": 9.715, "c": 8.241}, "sites": [["K", "3a", 0, 0, 0], ["Fe", "9d", 0.5445, 0, 0], ["C", "3b", 0, 0, 0.5], ["C", "9e", 0.4551, 0, 0.5], ["O", "9e", 0.5919, 0, 0.5], ["O", "9e", 0.8661, 0, 0.5], ["O", "18f", 0.0047, 0.2095, 0.2055]]}}, "notes_on_the_results": {"notes": ["The crystal's relaxation began in space group R32 with 20 atoms in the primitive cell, and didn't keep that symmetry.", "Through its 6 O, each Fe shares edges with 2 Fe, and corners with 6 C. Through their 3 O, C1 and C3 each share corners with 4 Fe. Through its 3 O, C2 shares corners with 6 Fe. That count leaves out K.", "Occupations of the d shells' natural orbitals, out of 1 for each spin, with U = 2.5 eV on Fe: Fe1, majority 1.00 × 2, 0.99 × 3 and minority 0.24 × 2, 0.09, 0.08 × 2; Fe2, majority 1.00 × 3, 0.99 × 2 and minority 0.98, 0.11, 0.07, 0.03, 0.02.", "The electrons with a U may settle in several states, and this is the lowest that a search found in this cell. The orbitals with a U have less symmetry than the starting structure, and the atoms were free to follow."]}, "run_times": {"relaxation_and_ground_state": ["The learned potential PET-OMat, first guess at the structure, which DFT may not use (20 atoms): 9 s on 4 vCPUs (AMD EPYC).", "r²SCAN+U single point, 8 runs: from 27 s (40 atoms, 12 k-points, spin-polarised, light settings) to 79 s (20 atoms, 45 k-points, spin-polarised) on 4 vCPUs (Intel Xeon), summing to 7.4 min.", "r²SCAN+U single point, 16 runs (spin-polarised): from 14 s (20 atoms, 96 k-points, light settings) to 2.4 min (40 atoms, 96 k-points) on 16 vCPUs (Intel Xeon), summing to 12 min.", "r²SCAN+U search for the lowest filling of the orbitals, 3 runs (spin-polarised, light settings): from 1.8 min (40 atoms, 9 k-points) to 18 min (20 atoms, 3×3×3 k-mesh) on 4 vCPUs (Intel Xeon), summing to 30 min.", "r²SCAN+U relaxation, 4 runs (spin-polarised): from 2.2 min (20 atoms, 176 k-points, 10 steps) to 10 min (20 atoms, 200 k-points, 17 steps) on 16 vCPUs, summing to 21 min.", "r²SCAN+U single point with band energies, 2 runs (40 atoms, 96 k-points, spin-polarised): 2.1 min (bands at 32 k-points) and 3.0 min (bands at 116 k-points) on 16 vCPUs (Intel Xeon).", "Together these used 13 vCPU-hours."]}}